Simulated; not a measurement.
{"fragment": "CH3O", "formula": "CH3O", "covered_by": "(Cp)*, 2 in the cell, or 1.3 a nm²", "abbreviations": {"Cp": "cyclopentadienyl, C5H5"}, "face": "Ru(0001)", "about": "Part of a network of reactions for the thermal atomic layer deposition of Ru on itself. The slab was cut from the crystal at rev-vdW-DF2's lattice (a = 2.711, c = 4.276 Å), and is 6.4 Å thick, with its lowest 50% of atoms held. In rev-vdW-DF2's tests of this slab with Cl, CO and an adatom, a finer k-mesh than the energies' moved an energy of adsorption by up to 0.01 eV (0.5%), a wider cell (where the site was the same) by 0.01 eV (0.6%), and more held layers by 0.07 eV (3.3%), where the percentages are of those energies' mean size.", "method": "Plane-wave PAW DFT in our DFT code. rev-vdW-DF2 made the structures and vibrations, from starts that learned potentials proposed, and r²SCAN+rVV10, optB88-vdW and RPBE are single points on those structures. optB88-vdW is close kin to rev-vdW-DF2, so their agreement shows little. RPBE has no dispersion, so it binds large fragments too weakly, to the slab and to each other. A star marks what is adsorbed. Energies are electronic, with no zero-point energy unless they say so. PET-MAD ran with D3 dispersion. The slab is Ru100, with its lowest 50 atoms held, in a cell of 1.59 nm² by 22.5 Å, with a dipole correction. Its k-mesh is 2×2 shifted for structures and 3×3 shifted for energies, which are extrapolated from a Gaussian smearing of 0.2 eV. Each energy had a search for lower electronic states. rev-vdW-DF2's also tested for a magnet, and the other methods have spin only where it found one. In a bond or a structure the slab's atoms are marked (s) and the layer's (l), and z is from the slab's highest atom under the layer alone. Atoms count as bonded within 1.22 times the sum of their covalent radii plus 0.1 Å, and hollows of different stacking aren't told apart. Wavenumbers are with the slab held still, so by the reduced mass the stretch of a bond to one of its atoms is too low, by up to about half where that atom is much the lighter. The layer is held still too, so the stretch of a heavy atom's bond to one of its light atoms can be several times too low. The layer's copies are spectators, and whatever the equation names is added to them. Every structure has that same count, which stay whole on the slab but are arranged anew, and its energy is taken against the layer alone, as its own search arranged it, which needn't be the lowest way. What is added can squeeze the spectators into the rest of a small cell, which can cost more than on a wide face at this coverage. Only a metal atom that is added, bare or in a complex, may bond to spectators, and not if one of its ligands is their like. Any other bond to one counts as another species, and so as another step. Whether such a layer would form, or last at a process's temperature, isn't tested here.", "the_layer_alone_in_rev-vdW-DF2": {"copies_by_their_bonds": {"C to 1 Ru (×5)": 2}}, "known_errors": ["Against 9 binding energies of H, O and small molecules on Ru, Rh and Ir, derived from measurements, the mean absolute error was 0.33 eV (29% of the mean size) in rev-vdW-DF2, 0.49 (43%) in r²SCAN+rVV10, 0.33 (29%) in optB88-vdW and 0.29 (25%) in RPBE. In rev-vdW-DF2, all of them were too strong. RPBE's error is mostly that of NH₃ and two alkanes, which it binds too weakly or not at all. In rev-vdW-DF2, 7 differences between them of over 0.2 eV (0.61 on average) were 25% off, and 100% had the right sign. So rev-vdW-DF2 missed our pass mark (0.2 eV and 25%, with differences under 50% off and 85% right in sign). Trends between faces are barely tested. No measured case had a halogen, a precursor or a large ligand, or was on Mo or a compound.", "That check is of clean faces. Among spectators only two values were checked, water's binding among O on Ru and CO's barrier to burning among O on Rh (with 0.44 of a layer, against the measured 0.5), and the mean absolute error was 0.18 eV (20% of the mean size) in rev-vdW-DF2, 0.33 (37%) in r²SCAN+rVV10, 0.18 (21%) in optB88-vdW and 0.27 (30%) in RPBE. These are too few for a pass.", "A lower arrangement may exist. A fragment that is no step's reactant has seldom had such a start.", "Of 161 random states and tops on covered faces, a search twice as long from another seed found one lower by over 0.1 eV for 29 (18%), by 1.12 eV at most, and only a higher one for 25. It found one for 1 of the 2 that had none.", "In 14 random cases with no spin in the narrower cells, VASP's r²SCAN+rVV10 gave the saddles' heights over their two ends within 0.008 eV of this program's on average (1.0% of their mean size), and 0.04 eV at worst."], "search": "The learned potential PET-MAD relaxed 73 starts, and then 32 changes to the lowest. Some were set aside, as it bonded to a spectator (5 starts); a spectator broke up (2 starts); it broke up (1 start). Another learned potential relaxed the lowest again. DFT relaxed 4 of the proposed structures.", "reaction": "CH4(g) + H2O(g) → CH3O* + 1.5 H2(g)", "its_energy_eV": {"covered": {"rev-vdW-DF2": 0.43, "r²SCAN+rVV10": 0.41, "optB88-vdW": 0.35, "RPBE": 1.32, "range": "0.97 eV, 155% of their mean size (0.08 eV without RPBE)", "signs": "agree"}, "clean": {"rev-vdW-DF2": 0.34, "r²SCAN+rVV10": 0.32, "optB88-vdW": 0.28, "RPBE": 1.18}}, "rise_from_the_clean_face_eV": {"rev-vdW-DF2": 0.08, "r²SCAN+rVV10": 0.09, "optB88-vdW": 0.07, "RPBE": 0.14, "range": "0.07 eV, of values near zero (0.02 eV without RPBE)", "signs": "agree"}, "in_rev-vdW-DF2": {"bonded": "O to 3 Ru", "bonded_on_the_clean_face": "O to 3 Ru", "bonds_to_the_slab_Å": {"O5–Ru(s)": [2.15, 2.17, 2.18]}, "own_bonds_Å": {"C1–H2": 1.1, "C1–H3": 1.1, "C1–H4": 1.1, "C1–O5": 1.43}, "bader_charge_e": -0.49, "bader_charges_e": {"C1": 0.48, "H2": 0.02, "H3": 0.03, "H4": 0.02, "O5": -1.04}, "work_function_eV": {"the_layer_alone": 4.33, "with_it": 4.07}, "wavenumbers_cm-1": "88 112 158 283 302 311 981 1120 1122 1398 1427 1430 2914 2989 2995", "to_the_nearest_spectators_Å": ["H4–H(l) 2.39", "H2–H(l) 2.82"], "structure_Å": "C1 0.00 0.00 2.86; H2 -0.92 0.50 3.21; H3 0.89 0.58 3.15; H4 0.06 -1.01 3.29; O5 -0.04 -0.10 1.43; Ru(s) -1.41 -0.89 -0.08; Ru(s) -0.05 1.43 -0.08; Ru(s) 1.31 -0.88 -0.07; H(l) -1.24 -2.85 2.51; H(l) -1.03 3.24 2.56"}, "notes": ["Some of the clean face's values are from a cell of another width."], "run_times": ["a search for a fragment's layers with the learned potential PET-MAD (180 atoms): 3,117 s on 16 vCPUs (AMD EPYC).", "anneals by molecular dynamics, and relaxations with a learned potential, and not DFT (120 atoms): 111 s on one shared H100.", "relaxations with a learned potential, and not DFT, 2 runs (120 to 125 atoms): 2 s each on one shared H100.", "rev-vdW-DF2 relaxation of a slab in our DFT code, 8 runs (120 to 125 atoms): 376 to 1,753 s each on 16 vCPUs (AMD EPYC, Intel Xeon).", "rev-vdW-DF2 single point on a slab in our DFT code, with a search for lower electronic states, 4 runs (120 to 125 atoms): 217 to 729 s each on 16 vCPUs (AMD EPYC).", "a search for a fragment's poses with the learned potential PET-MAD (105 atoms): 223 s on 16 vCPUs (Intel Xeon).", "a search for a fragment's poses among spectators with the learned potential PET-MAD (125 atoms): 279 s on 16 vCPUs (Intel Xeon).", "r²SCAN+rVV10 single point on a slab in our DFT code, with a search for lower electronic states, 2 runs (120 to 125 atoms): 325 to 756 s each on 16 vCPUs (AMD EPYC, Intel Xeon).", "optB88-vdW single point on a slab in our DFT code, with a search for lower electronic states, 2 runs (120 to 125 atoms): 162 to 198 s each on 16 vCPUs (AMD EPYC, Intel Xeon).", "RPBE single point on a slab in our DFT code, with a search for lower electronic states, 2 runs (120 to 125 atoms): 87 to 181 s each on 16 vCPUs (AMD EPYC, Intel Xeon).", "rev-vdW-DF2 force constants of an adsorbate by finite differences in our DFT code (125 atoms): 3,624 s on 16 vCPUs (Intel Xeon)."]}